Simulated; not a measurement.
{"formula": "HfRuZn4", "space_group": "F-43m", "property": "spin–orbit splittings at the band edges", "method": {"name": "r²SCAN with spin–orbit coupling", "program": "dft", "known_error": "In our tests on 11 semiconductors with no atom heavier than tellurium, r²SCAN's split-off energies were typically 5% under the measured ones (in Carrier and Wei, arXiv:cond-mat/0403409), while its gaps are usually too narrow, and its spin splittings have had only one test against measurement (Sakano et al., arXiv:1205.3005)."}, "notes": ["The bands, and so the gap, were made self-consistent with spin–orbit coupling, with no atom moved.", "The remaining notes are on the crystal's structure and ground state.", "In an intermetallic compound, boride, carbide or silicide of a transition metal, the gap in r²SCAN can be too wide as well as too narrow."], "values": {"r²SCAN_gap_without_the_coupling_eV": 0.45, "r²SCAN_gap_with_the_coupling_eV": 0.38, "valence_top_at": "W", "conduction_bottom_at": "W", "valence_spin_splitting_meV": 56, "conduction_spin_splitting_meV": 110}, "structure": {"cell": {"a": 6.984}, "sites": [["Hf", "4a", 0, 0, 0], ["Ru", "4c", 0.25, 0.25, 0.25], ["Zn", "16e", 0.6244, 0.6244, 0.6244]], "relaxed_in": "r²SCAN", "starting_structure": "a calculated one from the Open Quantum Materials Database"}, "ground_state": {"method": "r²SCAN", "program": "dft", "energy_above_hull_meV_per_atom": 0, "magnetic_order": "none"}, "notes_on_the_results": {"notes": ["Without the coupling, neither edge is a threefold level that lies clear of the other bands, so no split-off energy is given.", "Spins at the valence edge: the band's two branches lie 56 meV apart. The edge is a valley away from the k-points at which time reversal makes them meet, so it has no linear coefficient.", "Spins at the conduction edge: the band's two branches lie 112 meV apart. The edge is a valley away from the k-points at which time reversal makes them meet, so it has no linear coefficient. Of such points the band comes nearest to the edge at X, 79 meV higher, near which its branches part by 2αk, with α of 0.25 eV Å across [1 0 0] and next to nothing along it."]}, "run_times": {"this_property": ["r²SCAN+SOC single point with band energies (6 atoms, 6×6×6 k-mesh, with a search for the band edges over many further k-points): 18 s on 16 vCPUs (AMD EPYC)."]}}